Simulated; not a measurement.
{"formula": "Rb2NiBr2Cl4", "space_group": "I4/mmm", "property": "orbital make-up of the electronic states", "method": {"name": "r²SCAN+U+rVV10 (U = 2.4 eV on Ni), with Löwdin's projections of the states", "program": "our DFT code", "known_error": "In our tests on eleven compounds of Cr to Ni, VASP's U, which acts on other orbitals than our DFT code's, gave the d states 1 to 9 points more of the valence edge, in one made the lowest empty state another band's, and moved the d states' centre up by up to 0.4 eV and the anion's p down by up to 0.6 in the five where those were compared, while another choice of orbitals often changes a share by 10 to 60% of itself."}, "notes": ["Our DFT code projects the states on free atoms' orbitals, made orthogonal by Löwdin's method, and our own script averages over energy, so counts and shares are approximate.", "A shell's centre is the mean energy of the middle 80% of its filled states, over all its element's atoms, and its marks are the means around their 10% and 90% points. Its count includes its share of the bonds, so a formally empty shell has one too.", "Energies are from the valence-band top, and states are counted down to −12 eV, or −17 for Rb 4p, Br 4p and Cl 3p. A shell may have gaps between its marks, so its centre is a mean and needn't be a level. Weight in a distant band can pull a mark far out, and the centre too.", "The U lowers the filled states of the shell that it acts on and raises the empty ones, so these figures depend on its size.", "The shares of the highest filled and the lowest empty state are means over any states that are degenerate with them. Those within 0.3 eV can differ, since a flatter band nearby can outweigh that state.", "The rest of the states lies in shells that aren't named, such as most elements' outer s, or in no orbital, as between the atoms. Most metals' empty p shells aren't projected on, so their neighbours' counts and shares take in part of that weight.", "These states are calculated without spin–orbit coupling, which would split Br 4p and Rb 4p.", "The remaining notes are on the crystal's structure and ground state.", "In a compound of low-spin Fe, Co or Ni without moments, the gap in r²SCAN+U+rVV10 can be too wide as well as too narrow."], "values": {"filled_shells": {"Rb 4p": {"electrons_per_atom": 6.0, "centre_eV": -8.92, "lower_mark_eV": -9.0, "upper_mark_eV": -8.9}, "Ni 3d": {"electrons_per_atom": 8.3, "centre_eV": -3.71, "lower_mark_eV": -4.3, "upper_mark_eV": -1.8}, "Br 4p": {"electrons_per_atom": 5.4, "centre_eV": -1.5, "lower_mark_eV": -3.8, "upper_mark_eV": -0.4}, "Cl 3p": {"electrons_per_atom": 5.5, "centre_eV": -2.09, "lower_mark_eV": -4.3, "upper_mark_eV": -0.6}}, "shares_within_0.3_eV_of_the_valence_band_top_percent": {"Br 4p": 58, "Cl 3p": 41, "the rest": 1}, "shares_within_0.3_eV_of_the_conduction_band_bottom_percent": {"Ni 3d": 42, "Br 4p": 30, "Cl 3p": 24, "the rest": 3}, "shares_of_the_highest_filled_state_percent": {"Br 4p": 59, "Cl 3p": 41}, "shares_of_the_lowest_empty_state_percent": {"Ni 3d": 45, "Br 4p": 39, "Cl 3p": 13, "the rest": 3}}, "structure": {"cell": {"a": 7.087, "c": 9.48}, "sites": [["Rb", "4d", 0, 0.5, 0.25], ["Ni", "2a", 0, 0, 0], ["Br", "4e", 0, 0, 0.2534], ["Cl", "8h", 0.2227, 0.2227, 0]], "relaxed_in": "r²SCAN+U+rVV10 (U = 2.4 eV on Ni)", "starting_structure": "a calculated one from the Alexandria database"}, "ground_state": {"method": "r²SCAN+U+rVV10", "program": "our DFT code", "energy_above_hull_meV_per_atom": 150, "magnetic_order": "none"}, "notes_on_the_results": {"notes": ["The highest energy at which Rb 4p holds most of the states is −8.86 eV, and the next band begins 3.70 eV above that."]}, "run_times": {"this_property": ["Our DFT code, r²SCAN+U+rVV10 single point with density of states (9 atoms, 6×6×6 k-mesh, 11×11×11 k-mesh for the density of states): 18 s on 16 vCPUs (Intel Xeon)."]}}